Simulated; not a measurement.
{"formula": "Sr2RuCuN", "space_group": "P4/mmm", "property": "orbital make-up of the electronic states", "method": {"name": "r²SCAN, with Löwdin's projections of the states", "program": "our DFT code", "known_error": "In our tests on 61 crystals, our DFT code and VASP agreed within 0.05 eV on a centre and 1 point on a share nine times in ten, but another choice of orbitals often changes a share by 10 to 60% of itself, and typically moves a centre by 0.1 eV, or by 0.3 for an early metal's d and 0.7 for a metal's p."}, "notes": ["Our DFT code projects the states on free atoms' orbitals, made orthogonal by Löwdin's method, and our own script averages over energy, so counts and shares are approximate.", "A shell's centre is the mean energy of the middle 80% of its filled states, over all its element's atoms, and its marks are the means around their 10% and 90% points. Its count includes its share of the bonds, so a formally empty shell has one too.", "What a shell has below the lowest energy that is counted, as in the 2s bands of N, O and F, is left out, so its count can be short.", "Energies are from the Fermi level, and states are counted down to −12 eV. A shell may have gaps between its marks, so its centre is a mean and needn't be a level. Weight in a distant band can pull a mark far out, and the centre too.", "Densities of states are of both spins, and are converged to about 5%, except beside narrow peaks and in dips. Those at the Fermi level are averaged over about 0.1 eV, so beside a steep edge they take in its tail.", "The rest of the states lies in shells that aren't named, such as most elements' outer s, or in no orbital, as between the atoms. Most metals' empty p shells aren't projected on, so their neighbours' counts and shares take in part of that weight.", "The empty d shell of Sr is projected on for the shares, and not for the counts.", "The d shell of Sr is wide enough to take in part of the neighbours' states, so its weight at the Fermi level can be too high."], "values": {"filled_shells": {"Ru 4d": {"electrons_per_atom": 7.3, "centre_eV": -1.84, "lower_mark_eV": -5.1, "upper_mark_eV": -0.7}, "Cu 3d": {"electrons_per_atom": 9.9, "centre_eV": -2.43, "lower_mark_eV": -2.6, "upper_mark_eV": -2.2}, "N 2p": {"electrons_per_atom": 4.2, "centre_eV": -4.26, "lower_mark_eV": -6.1, "upper_mark_eV": -2.1}}, "states_at_the_fermi_level_per_eV_per_atom": 0.36, "mean_states_per_eV_per_atom_in_ranges_from_the_fermi_level": {"−1.5 to 0 eV": 0.88, "−0.3 to 0 eV": 0.35, "0 to 0.3 eV": 0.41, "0 to 1.5 eV": 0.41}, "shares_at_the_fermi_level_percent": {"Sr 4d": 38, "Ru 4d": 33, "N 2p": 10, "Cu 3d": 2, "the rest": 17}, "states_at_the_fermi_level_per_eV_per_atom_of_its_element": {"Sr 4d": 0.34, "Ru 4d": 0.58, "Cu 3d": 0.031, "N 2p": 0.17}}, "structure": {"cell": {"a": 5.358, "c": 3.773}, "sites": [["Sr", "2e", 0, 0.5, 0.5], ["Ru", "1a", 0, 0, 0], ["Cu", "1c", 0.5, 0.5, 0], ["N", "1b", 0, 0, 0.5]], "relaxed_in": "r²SCAN", "starting_structure": "a calculated one from the Alexandria database"}, "ground_state": {"method": "r²SCAN", "program": "our DFT code", "energy_above_hull_meV_per_atom": 127, "magnetic_order": "none"}, "notes_on_the_results": {"notes": ["Within 1.5 eV of the Fermi level the density of states, per eV and atom and averaged over about 0.1 eV, is highest (2.04) at −1.25 eV. It stays above half of that from −1.48 to −0.98 eV. Within 1.5 eV of the Fermi level it is lowest (0.31) at +1.20 eV."]}, "run_times": {"this_property": ["Our DFT code, r²SCAN single point with density of states, 2 runs (5 atoms, 490 k-points, 2,448-point k-mesh for the density of states): 46 to 47 s each on 4 vCPUs (Intel Xeon).", "Of these, the runs added for the analysis of the shells (methods run: r²SCAN) used 3.1 vCPU-minutes.", "Of these, the runs added for the analysis of the Fermi level (methods run: r²SCAN) used 3.1 vCPU-minutes.", "A calculation may also rest on runs that weren't added for it."]}}